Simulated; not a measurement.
{"formula": "Ta2FeCo3", "space_group": "R-3m", "property": "electric field gradients and quadrupole couplings", "method": {"name": "r²SCAN", "program": "dft", "known_error": "In our tests on 74 crystals, none a known magnet or with a U, 83 quadrupole couplings lay typically 10% from the measured ones, but small ones can be far off, and in four salts with nearly degenerate d orbitals Fe's Mössbauer splittings were mostly 1.6 to 3 times too large."}, "notes": ["The gradients are for atoms at rest. Vzz is the tensor's principal value of largest size. A coupling is the size of eQVzz/h, for the isotope's tabulated quadrupole moment Q (Stone, IAEA, INDC(NDS)-0833, 2021).", "Spin–orbit coupling is left out, which can move the gradients at and beside Ta. In our tests it moved some heavy elements' by next to nothing, and Bi's in Bi₂Se₃ by over half.", "The gradients are those of the magnetic state, whose order, uneven filling of the orbitals or slight distortion can give a site a gradient or an asymmetry that the structure's symmetry forbids. Where it makes a site's atoms differ, the largest is given. An NQR line leaves out the hyperfine field of that order, which would split it.", "The remaining notes are on the crystal's structure and ground state.", "r²SCAN puts the magnetic metals Cr, Fe and Co too low in energy beside many of their compounds, so one that has been made can seem unstable, most of all where that element is among its competing phases.", "r²SCAN can give a metal moments that are too large, or that the real one lacks, and can choose the wrong order."], "caution": "Some of these results are doubtful; see the notes after them.", "values": {"sites": {"Ta": {"Vzz_1e21_V_per_m2": -0.22, "asymmetry": 0.0, "isotope": "181Ta", "quadrupole_coupling_size_MHz": 16.9, "highest_NQR_line_MHz": 3.62}, "Fe": {"Vzz_1e21_V_per_m2": -0.55, "asymmetry": 0.0}, "Co": {"Vzz_1e21_V_per_m2": -3.73, "asymmetry": 0.18, "Vzz_axis": "at 15° to its shortest bond (to Fe)", "isotope": "59Co", "quadrupole_coupling_size_MHz": 37.9, "highest_NQR_line_MHz": 8.09}}}, "structure": {"cell": {"a": 4.849, "c": 11.543}, "sites": [["Ta", "6c", 0, 0, 0.3742], ["Fe", "3a", 0, 0, 0], ["Co", "9d", 0.5, 0, 0.5]], "relaxed_in": "r²SCAN", "starting_structure": "a calculated one from the Alexandria database"}, "ground_state": {"method": "r²SCAN", "program": "dft", "energy_above_hull_meV_per_atom": 109, "magnetic_order": "ferromagnetic"}, "notes_on_the_results": {"notes": ["By Löwdin's projections, Co's d orbitals hold 7.75 electrons, and dxy + dx²−y² − (dxz + dyz)/2 − dz² is −0.05, with z along the axis of Vzz. These counts move charge from anions to cations, so they compare only between sites with like neighbours, and to about 0.03 electron. A positive imbalance makes Vzz more positive, but uneven p orbitals, which aren't counted, often outweigh it.", "At Ta and Fe, a coarser mesh of k-points may change the gradient by up to a quarter, or by 0.04 × 10²¹ V/m² where it is small."]}, "run_times": {"this_property": ["r²SCAN single point with electric field gradients, 2 runs (6 atoms, spin-polarised): 65 s (2,646 k-points) and 91 s (17×17×17 k-mesh) on 16 vCPUs (AMD EPYC).", "r²SCAN single point (6 atoms, 1,400 k-points, spin-polarised): 2.7 min on 4 vCPUs (AMD EPYC).", "Together these used 53 vCPU-minutes."]}}